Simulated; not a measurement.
{"formula": "Ni2PtS4", "space_group": "Imma", "property": "orbital make-up of the electronic states", "method": {"name": "r²SCAN, with Löwdin's projections of the states", "program": "our DFT code", "known_error": "In our tests on 61 crystals, our DFT code and VASP agreed within 0.05 eV on a centre and 1 point on a share nine times in ten, but another choice of orbitals often changes a share by 10 to 60% of itself, and typically moves a centre by 0.1 eV, or by 0.3 for an early metal's d and 0.7 for a metal's p."}, "notes": ["Our DFT code projects the states on free atoms' orbitals, made orthogonal by Löwdin's method, and our own script averages over energy, so counts and shares are approximate.", "A shell's centre is the mean energy of the middle 80% of its filled states, over all its element's atoms, and its marks are the means around their 10% and 90% points. Its count includes its share of the bonds, so a formally empty shell has one too.", "Energies are from the Fermi level, and states are counted down to −12 eV, or −17 for S 3p. A shell may have gaps between its marks, so its centre is a mean and needn't be a level. Weight in a distant band can pull a mark far out, and the centre too.", "Densities of states are of both spins, and are converged to about 5%, except beside narrow peaks and in dips. Those at the Fermi level are averaged over about 0.1 eV, so beside a steep edge they take in its tail.", "The rest of the states lies in shells that aren't named, such as most elements' outer s, or in no orbital, as between the atoms. Most metals' empty p shells aren't projected on, so their neighbours' counts and shares take in part of that weight.", "These states are calculated without spin–orbit coupling, which would split Pt 5d.", "The remaining notes are on the crystal's structure and ground state.", "Without a U, r²SCAN can turn an insulating sulfide or selenide with moments into a metal, as r²SCAN did GaV₄S₈ in our tests, though most such metals had no gap in HSE06 either.", "r²SCAN can give a metal moments that are too large, or that the real one lacks, and can choose the wrong order."], "values": {"filled_shells": {"Ni 3d": {"electrons_per_atom": 8.6, "centre_eV": -2.51, "lower_mark_eV": -4.8, "upper_mark_eV": -1.0}, "Pt 5d": {"electrons_per_atom": 8.3, "centre_eV": -4.66, "lower_mark_eV": -6.9, "upper_mark_eV": -2.2}, "S 3p": {"electrons_per_atom": 4.5, "centre_eV": -4.46, "lower_mark_eV": -7.0, "upper_mark_eV": -1.3}}, "states_at_the_fermi_level_per_eV_per_atom": 0.34, "mean_states_per_eV_per_atom_in_ranges_from_the_fermi_level": {"−1.5 to 0 eV": 0.61, "−0.3 to 0 eV": 0.35, "0 to 0.3 eV": 0.38, "0 to 1.5 eV": 0.52}, "shares_at_the_fermi_level_percent": {"Ni 3d": 48, "S 3p": 41, "Pt 5d": 5, "the rest": 6}, "states_at_the_fermi_level_per_eV_per_atom_of_its_element": {"Ni 3d": 0.57, "Pt 5d": 0.11, "S 3p": 0.24}}, "structure": {"cell": {"a": 6.76, "b": 6.909, "c": 9.694}, "sites": [["Ni", "4c", 0.25, 0.25, 0.25], ["Ni", "4e", 0, 0.25, 0.6295], ["Pt", "4a", 0, 0, 0], ["S", "8h", 0, 0.0185, 0.2464], ["S", "8i", 0.2419, 0.25, 0.009]], "relaxed_in": "r²SCAN", "starting_structure": "a calculated one from the Alexandria database"}, "ground_state": {"method": "r²SCAN", "program": "our DFT code", "energy_above_hull_meV_per_atom": 17, "magnetic_order": "ferrimagnetic"}, "notes_on_the_results": {"notes": ["Within 1.5 eV of the Fermi level the density of states, per eV and atom and averaged over about 0.1 eV, is highest (0.93) at −1.40 eV. Within 1.5 eV of the Fermi level it is lowest (0.33) at −0.05 eV."]}, "run_times": {"this_property": ["Our DFT code, r²SCAN single point with density of states (14 atoms, 7×7×7 k-mesh, 12×12×12 k-mesh for the density of states, spin-polarised): 1.8 min on 16 vCPUs (AMD EPYC)."]}}